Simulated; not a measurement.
{"formula": "Zn4P6N12S", "space_group": "I-43m", "property": "point defect", "of": {"defect": "S on N's site"}, "method": {"name": "r²SCAN supercell at one k-point, searched from several starting structures in PBEsol, corrected for its size, and set against HSE06's band edges", "program": "VASP 6.6.1, with our DFT code for the band edges and the permittivity, and pydefect 0.10.1 for the correction"}, "notes": ["Charges from +1 to −1 were calculated, in a supercell of 92 atoms whose images lie 11.6 Å apart. There, at one mean-value k-point, away from Γ, VASP relaxed eleven defect structures with PBEsol, and then, with r²SCAN, the best at each charge that the defect held. A relaxation stops, often at its first step in the second functional, once it is predicted to gain under 4 meV more in the first or 8 meV in the second, and that gain is counted. One that runs out of steps may have up to 50 meV left. The size correction (after Kumagai and Oba) uses a static permittivity of 8.1.", "The remaining notes are on the crystal's structure and ground state.", "The gap in r²SCAN is typically 20 to 30% too narrow, by our tests."], "caution": "Some of these results are doubtful; see the notes after them.", "structure": {"cell": {"a": 8.176}, "sites": [["Zn", "8c", 0.1658, 0.1658, 0.1658], ["P", "12d", 0.25, 0.5, 0], ["N", "24g", 0.1401, 0.1401, 0.41], ["S", "2a", 0, 0, 0]], "relaxed_in": "r²SCAN", "starting_structure": "a calculated one from the Materials Project"}, "values": {"host_band_gap_eV": 5.83, "stable_charges": [1, -1], "transition_levels": [{"charges": "+1/-1", "above_valence_band_eV": 4.17, "below_conduction_band_eV": 1.65}], "formation_energy_with_fermi_level_at_valence_band_top_eV": {"+1": 0.11, "0": 4.82, "-1": 8.45}, "formation_energy_with_fermi_level_in_mid_gap_eV": 3.02, "growth_for_these_energies": {"chemical_potentials_from_elements_at_0_K_eV": {"S": -0.97, "N": -0.91}, "in_equilibrium_with": ["elemental P", "solid ZnS from the Materials Project", "solid ZnP₂ from the Materials Project"]}, "opposite_growth": {"chemical_potentials_from_elements_at_0_K_eV": {"S": -1.77, "N": -0.91}, "in_equilibrium_with": ["solid ZnS from the Materials Project", "solid ZnP₂ from the Materials Project", "solid Zn₃P₂ from the Materials Project"], "adds_to_formation_energy_eV": 0.8}}, "ground_state": {"method": "r²SCAN", "program": "our DFT code", "energy_above_hull_meV_per_atom": 0, "magnetic_order": "none"}, "notes_on_the_results": {"notes": ["Aligned by the mean electrostatic potential, HSE06's valence-band top lies 0.68 eV below r²SCAN's, and its conduction-band bottom 0.34 eV above r²SCAN's, whose gap is 4.81 eV with the supercell's settings. Unless it is said below, a deep level stays put while those edges move, so its depth changes by that edge's shift.", "The level (+1/−1) takes more than one electron at once (negative U), and there the charge 0 lies 0.54 eV higher.", "At a charge of +1, it has 2 P at 2.03 Å and 1 Zn at 2.34 Å, where N had 2 P at 1.63 Å and 1 Zn at 2.02 Å, and lies 0.3 Å off the site. At a charge of −1, it has 1 P at 1.93 Å and 1 Zn at 2.21 Å, where N had 2 P at 1.63 Å and 1 Zn at 2.02 Å (of which 1 P is now 2.85 Å away), and one P atom has moved 1.3 Å away from the defect's site.", "By these energies the crystal can't form from N₂ at 1000 K and 1 bar (−1.03 eV for N), so the growth that needs the least of that gas is taken, whether or not it is the best.", "Only the nearest neighbours are listed, so longer bonds may be left out. HSE06 often makes so wide a gap too narrow, by a few tenths of an eV or, in the widest, by over 2 eV, so levels may lie further from one edge or both than is given, and one just inside the true gap may be missed. The edges' error also passes into the formation energies of charged states, and of those with a shallow or localised carrier."], "on_the_method": {"known_error": "This sort of defect wasn't checked systematically, but donors' levels deeper than 0.1 eV were 0.4 eV from measured ones on average, and anion vacancies' 0.6 eV; formation energies were 0.5 eV off for Schottky and Frenkel pairs, nearly all in halides, and a like calculation of neutral oxygen vacancies was 0.8 eV off."}}, "run_times": {"this_property": ["Our DFT code, r²SCAN single point (23 atoms, 32 k-points): 10 s on 4 vCPUs (AMD EPYC).", "Our DFT code, HSE06 single point with band energies (23 atoms, 3×3×3 k-mesh, bands at 4 k-points): 62 s on 16 vCPUs (AMD EPYC).", "Our DFT code, r²SCAN single point with band energies (23 atoms, 4×4×4 k-mesh, bands at 4 k-points): 13 s on 4 vCPUs (AMD EPYC).", "Our DFT code, r²SCAN DFPT Γ-point phonons, permittivity and Born charges with their ground state (23 atoms, 32 k-points, further k-points of its own for the field's response): 43 s on 16 vCPUs (AMD EPYC).", "pydefect, finite-size charge corrections, 10 runs: 2 s each on 4 vCPUs (Intel Xeon), summing to 20 s.", "Its runs, timed or not, include those on the perfect crystal, and any on an element, but not those behind its hull of competing phases."]}}